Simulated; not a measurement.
{"formula": "CdIr2O6", "space_group": "P-31m", "property": "refractive index and optical absorption", "method": {"name": "r²SCAN by independent particles, moved to HSE06's gap, without excitons, local fields, phonons or spin–orbit coupling", "program": "dft", "known_error": "In our test on PbTe, whose gap spin–orbit coupling nearly closes, this method falsely made it a solar cell of 28% efficiency."}, "notes": ["Spin–orbit coupling, which is left out, may change the gap and this spectrum.", "The onsets share the error of HSE06's gap. In our one test on a magnet of a 4d or 5d metal HSE06's gap was about 2 eV wider than the measured one, and in 44 magnetic insulators of 3d metals it missed by 0.7 eV on average.", "The remaining notes are on the crystal's structure and ground state.", "The ground state's two gaps alone don't show whether spin–orbit coupling has inverted the bands.", "With spin–orbit coupling a gap in r²SCAN is usually too narrow, unless the bands are inverted, so it needn't be nearer the real one than the gap without.", "The magnetic orders were compared without spin–orbit coupling, which is strong on Ir, and can change which is lowest.", "r²SCAN can choose the wrong magnetic order, or give one to a crystal that really has none."], "caution": "Some of these results are doubtful; see the notes after them.", "structure": {"cell": {"a": 5.213, "c": 4.7}, "sites": [["Cd", "1a", 0, 0, 0], ["Ir", "2d", "1/3", "2/3", 0.5], ["O", "6k", 0.3653, 0, 0.2788]], "relaxed_in": "r²SCAN", "starting_structure": "a calculated one, made by putting other elements into a structure from the Materials Project or the Crystallography Open Database and relaxing it with the learned potential PET-OMat"}, "values": {"refractive_index_at_long_wavelengths": 3.73, "electronic_permittivity": 13.9, "refractive_index_at_589_nm": 2.5, "refractive_index_at_589_nm_by_polarisation": {"across c": 2.68, "along c": 2.32}, "birefringence_at_long_wavelengths": 1.924, "birefringence_at_589_nm": 1.941, "abbe_number": null, "onset_of_direct_absorption_at_1_per_μm_eV": 1.35, "onset_above_band_gap_eV": 0.06, "onset_of_direct_absorption_at_10_per_μm_eV": 1.36, "direct_absorption_at_589_nm_per_μm": 73, "efficiency_of_an_ideal_solar_cell_0.5_μm_thick_by_direct_absorption_percent": 31.8}, "ground_state": {"method": "r²SCAN", "program": "dft", "energy_above_hull_meV_per_atom": 63, "magnetic_order": "antiferromagnetic", "kind_of_order_is_decided_in_this_method": false}, "notes_on_the_results": {"notes": ["Spin–orbit coupling takes much of r²SCAN's gap, so this spectrum, which lacks it, may be far from the real one.", "Every transition is moved up by 0.90 eV, which makes the least direct gap 1.35 eV, as in HSE06. The band gap in HSE06 is 1.29 eV, and without phonons nothing is absorbed between the two.", "The transition across r²SCAN's least direct gap is weak: its Kane energy 2|p|²/m is 0.24 eV, as a mean over polarisations (0.36 across c and 0.00 along c). No transition at that point up to 3.0 eV higher has a mean Kane energy of 1 eV. But absorption is strong just above that gap, so the transition across the least direct gap doesn't describe the edge.", "The polarisations' onsets lie close together: their spread, from where one reaches 1 per μm to where all do, is 0.07 eV.", "Up to 8 eV, the mean ε₂, smoothed by 0.1 eV, has peaks of 31 at 1.6 eV, 1.6 at 2.9 eV and 3.8 at 4.6 eV.", "Light of 589 nm lies above the direct gap, so the index there is the real part of a complex one, which we haven't tested and which can change fast with the wavelength. The mean index doesn't rise from 656 nm to 486, where it is 3.71 and 0.33, so it has no Abbe number.", "Sunlight (AM1.5G) offers 36.1 mA/cm² above the band gap of 1.29 eV, of which a film 500 nm thick on a mirror, with no reflection at its front, absorbs 34.8 by direct transitions. With only the radiative loss of a perfect absorber with that gap, a film's efficiency would be 31.8%. That is as uncertain as the absorption near the edge.", "The shift exceeds the gap that it corrects, so the strength of the absorption near the edge is uncertain. Where that absorption is strong, the index is uncertain too, even at long wavelengths. In a magnet one shift for all transitions is crude, and those within an ion's own shell, which colour many such crystals, are missing. Its magnetic order, with its orbitals, has less symmetry than the given structure, and so adds to any difference between polarisations. Domains, or warmth, would average that part out. If p, d or f levels of Ir form a band edge, spin–orbit coupling mixes them, which can brighten a weak or forbidden transition, though not one that parity forbids.", "The order of its spins splits polarisations that the given structure makes alike, so the spread of the onsets is unsure, and the birefringence may owe something to that order.", "HSE06 can hold up moments and open a false gap in a compound of a 4d or 5d metal that is really a metal, as many ruthenates and molybdates are.", "The remaining notes are on the crystal's structure and ground state.", "The magnetic order is undecided, since the states that were compared may fill their orbitals differently.", "In its magnetic order, a distortion strains the crystal by up to 1.2% and shifts atoms by up to 0.02 Å, which is averaged out in the structure that is given.", "Without a U, the gap in r²SCAN of a compound with moments on an open d shell can be several times too narrow.", "By the formula's charges, its Ir has four 5d electrons, and in an octahedron spin–orbit coupling usually leaves such an ion with no moment (J = 0). So the real crystal may well have no moments on Ir, and no order of them. In our tests K₂OsBr₆ and Ba₂YIrO₆ kept their moments even with the coupling, though both are really non-magnetic (Warzanowski et al., doi:10.1103/PhysRevB.108.125120, 2023; and Hammerath et al., arXiv:1707.06027, 2017)."]}, "run_times": {"this_property": ["HSE06 single point with band energies (18 atoms, 36 k-points, bands at 8 k-points, spin-polarised): 37 s on 16 vCPUs (AMD EPYC).", "r²SCAN single point with independent-particle optics (18 atoms, 192 k-points, 160 bands, k·p interpolation between the k-points, spin-polarised): 1.7 min on 16 vCPUs (Intel Xeon).", "r²SCAN single point with independent-particle optics (18 atoms, 192 k-points, 1 k-point for the optics, 41 empty bands, spin-polarised): 33 s on 16 vCPUs (Intel Xeon).", "Together these used 46 vCPU-minutes."]}}